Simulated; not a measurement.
{"formula": "Cr2Rh2C", "space_group": "R-3m", "property": "magnetic moments under pressure", "method": {"name": "r²SCAN, from cells of slightly less and more volume with the shape and atoms relaxed, at 0 K", "program": "dft", "known_error": "In our tests of r²SCAN on three strongly magnetic metals, the net moment's fall with pressure was within 12% of the measured one in two of them, but three times too small in YFe₂, and in 29 crystals whose d ln m/d ln V was 1 or more, another meta-GGA found no magnetic order in half, and typically differed by a factor of two in the rest."}, "notes": ["r²SCAN can give V, Cr or Mn moments that are too large, or that the real metal lacks, and may then make it far too soft. In one test, on ten metals in which a third or more of the atoms were of those elements and had at least 1 μB, three bulk moduli were 24 to 43% below the measured ones, and the rest within 18%.", "The remaining notes are on the crystal's structure and ground state.", "r²SCAN puts the magnetic metals Cr, Fe and Co too low in energy beside many of their compounds, so one that has been made can seem unstable, most of all where that element is among its competing phases.", "r²SCAN can give a metal moments that are too large, or that the real one lacks, and can choose the wrong order."], "caution": "The crystal's structure or ground state is in some doubt; see the notes after the results.", "structure": {"cell": {"a": 2.743, "c": 26.08}, "sites": [["Cr", "6c", 0, 0, 0.3776], ["Rh", "6c", 0, 0, 0.1223], ["C", "3a", 0, 0, 0]], "relaxed_in": "r²SCAN", "starting_structure": "a calculated one from the Materials Project"}, "values": {"log_moment_slope_with_log_volume": 4.64, "hydrostatic_bulk_modulus_GPa": 231}, "ground_state": {"method": "r²SCAN", "program": "dft", "energy_above_hull_meV_per_atom": 90, "magnetic_order": "antiferromagnetic"}, "notes_on_the_results": {"notes": ["With 2% less and more volume (steps of 0.02 in ln V), and the shape and atoms relaxed, in the same magnetic order, the pressure changes by +4.85 and −4.37 GPa, which is a bulk modulus of 231 GPa. Each 1% of volume changes a by 0.36% and c by 0.28%.", "The integral of the spin density's size, which is 0.59 μB per atom, changes by −9.56% when squeezed and by +9.00% when stretched, so d ln m/d ln V is 4.64.", "The remaining notes are on the crystal's structure and ground state.", "In its magnetic order, a distortion strains the crystal by up to 0.6% and shifts atoms by up to 0.02 Å, which is averaged out in the structure that is given."]}, "run_times": {"this_property": ["r²SCAN relaxation in a fixed cell, 7 runs (10 atoms, 900 k-points, spin-polarised): from 19 s to 63 s (both of those: 3 steps) on 16 vCPUs, summing to 5.0 min."]}}